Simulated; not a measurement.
{"formula": "NaV6O11", "space_group": "Cmc2_1", "property": "electric field gradients and quadrupole couplings", "method": {"name": "r²SCAN+U (U = 1 eV on V)", "program": "dft", "known_error": "In our tests on 74 crystals, none a known magnet or with a U, 83 quadrupole couplings lay typically 10% from the measured ones, but small ones can be far off, and in four salts with nearly degenerate d orbitals Fe's Mössbauer splittings were mostly 1.6 to 3 times too large."}, "notes": ["The gradients are for atoms at rest. Vzz is the tensor's principal value of largest size. A coupling is the size of eQVzz/h, for the isotope's tabulated quadrupole moment Q (Stone, IAEA, INDC(NDS)-0833, 2021). A site's number counts its element's sites in the structure's order.", "The gradients are those of the magnetic state, whose order, uneven filling of the orbitals or slight distortion can give a site a gradient or an asymmetry that the structure's symmetry forbids. Where it makes a site's atoms differ, the largest is given. An NQR line leaves out the hyperfine field of that order, which would split it.", "The remaining notes are on the crystal's structure and ground state.", "In our tests on oxides, the gap in r²SCAN with a U missed measured ones by 0.5 eV on average, and was about as often too wide as too narrow.", "r²SCAN+U can choose the wrong magnetic order, or give one to a crystal that really has none."], "caution": "Some of these results are doubtful; see the notes after them.", "values": {"sites": {"Na": {"Vzz_1e21_V_per_m2": -0.47, "asymmetry": 0.25, "Vzz_axis": "at 33° to its shortest bond (to O)", "isotope": "23Na", "quadrupole_coupling_size_MHz": 1.17, "highest_NQR_line_MHz": 0.593}, "V1": {"Vzz_1e21_V_per_m2": -7.58, "asymmetry": 0.23, "isotope": "51V", "quadrupole_coupling_size_MHz": 9.53, "highest_NQR_line_MHz": 2.03}, "V2": {"Vzz_1e21_V_per_m2": -7.07, "asymmetry": 0.27, "isotope": "51V", "quadrupole_coupling_size_MHz": 8.89, "highest_NQR_line_MHz": 1.89}, "V3": {"Vzz_1e21_V_per_m2": 6.69, "asymmetry": 0.49, "isotope": "51V", "quadrupole_coupling_size_MHz": 8.41, "highest_NQR_line_MHz": 1.76}, "V4": {"Vzz_1e21_V_per_m2": -4.29, "asymmetry": 0.8, "isotope": "51V", "quadrupole_coupling_size_MHz": 5.39, "highest_NQR_line_MHz": 1.08}, "V5": {"Vzz_1e21_V_per_m2": 3.0, "asymmetry": 0.61, "isotope": "51V", "quadrupole_coupling_size_MHz": 3.77, "highest_NQR_line_MHz": 0.777}, "O1": {"Vzz_1e21_V_per_m2": 2.08, "asymmetry": 0.48, "isotope": "17O", "quadrupole_coupling_size_MHz": 1.28, "highest_NQR_line_MHz": 0.37}, "O2": {"Vzz_1e21_V_per_m2": 2.37, "asymmetry": 0.16, "isotope": "17O", "quadrupole_coupling_size_MHz": 1.47, "highest_NQR_line_MHz": 0.437}, "O3": {"Vzz_1e21_V_per_m2": -2.97, "asymmetry": 0.24, "isotope": "17O", "quadrupole_coupling_size_MHz": 1.84, "highest_NQR_line_MHz": 0.545}, "O4": {"Vzz_1e21_V_per_m2": 2.43, "asymmetry": 0.57, "isotope": "17O", "quadrupole_coupling_size_MHz": 1.5, "highest_NQR_line_MHz": 0.427}, "O5": {"Vzz_1e21_V_per_m2": 2.76, "asymmetry": 0.72, "isotope": "17O", "quadrupole_coupling_size_MHz": 1.71, "highest_NQR_line_MHz": 0.474}, "O6": {"Vzz_1e21_V_per_m2": 4.46, "asymmetry": 0.08, "isotope": "17O", "quadrupole_coupling_size_MHz": 2.76, "highest_NQR_line_MHz": 0.828}, "O7": {"Vzz_1e21_V_per_m2": -2.32, "asymmetry": 0.89, "isotope": "17O", "quadrupole_coupling_size_MHz": 1.43, "highest_NQR_line_MHz": 0.386}, "O8": {"Vzz_1e21_V_per_m2": -2.19, "asymmetry": 0.59, "isotope": "17O", "quadrupole_coupling_size_MHz": 1.35, "highest_NQR_line_MHz": 0.383}}}, "structure": {"cell": {"a": 5.7, "b": 10.143, "c": 13.044}, "sites": [["Na", "4a", 0, 0.157, 0.0069], ["V", "4a", 0, 0.0063, 0.2634], ["V", "4a", 0, 0.1682, 0.5142], ["V", "4a", 0, 0.5021, 0.9104], ["V", "4a", 0, 0.5021, 0.6178], ["V", "8b", 0.2592, 0.2534, 0.2655], ["O", "4a", 0, 0.1582, 0.6755], ["O", "4a", 0, 0.165, 0.3528], ["O", "4a", 0, 0.3276, 0.8471], ["O", "4a", 0, 0.3196, 0.1879], ["O", "4a", 0, 0.339, 0.5173], ["O", "8b", 0.2309, 0.4297, 0.0159], ["O", "8b", 0.2342, 0.0862, 0.8446], ["O", "8b", 0.2477, 0.0832, 0.1905]], "relaxed_in": "r²SCAN+U (U = 1 eV on V)", "starting_structure": "a calculated one from the Materials Project"}, "ground_state": {"method": "r²SCAN+U", "program": "dft", "energy_above_hull_meV_per_atom": 27, "magnetic_order": "ferromagnetic"}, "notes_on_the_results": {"notes": ["Where the asymmetry is near 1, Vzz's sign and axis say little.", "The remaining notes are on the crystal's structure and ground state.", "The electrons with a U may settle in several states, and this is the lowest that a search found in this cell."]}, "run_times": {"this_property": ["r²SCAN+U single point with electric field gradients (36 atoms, 147 k-points, spin-polarised): 2.7 min on 16 vCPUs (AMD EPYC)."]}}